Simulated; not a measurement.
{"formula": "La2MgAg", "space_group": "P4/mmm", "property": "magnetic ground state among collinear orders", "method": {"name": "r²SCAN", "program": "dft", "known_error": "On metals with no moment on V to Ni or in an f shell in our tests, it told rightly whether a magnet has a net moment or is an antiferromagnet in 4 of 7, gave moments to 7 of 18 that have no magnetic order, and made weak magnets' moments several times too large. Its competing phases and elements may have used any of our builds. Put on one zero, their energies agreed within 0.13 meV per atom in nine of ten, but about one magnetic run in fifty ended in another state."}, "notes": ["The moments are spins alone, and a site's is that within a sphere whose radius is about 0.4 of its atom's shortest bond.", "The polarisation is averaged over about 0.1 eV."], "caution": "Some of these results are doubtful; see the notes after them.", "structure": {"cell": {"a": 5.482, "c": 3.93}, "sites": [["La", "2e", 0, 0.5, 0.5], ["Mg", "1a", 0, 0, 0], ["Ag", "1c", 0.5, 0.5, 0]], "relaxed_in": "r²SCAN", "starting_structure": "a calculated one from the Alexandria database"}, "values": {"magnetic_order": "ferromagnetic", "kind_of_order_is_decided_in_this_method": false, "net_moment_μB_per_formula_unit": 0.55, "magnetisation_T": 0.055, "site_moments_μB": {"La": 0.12}, "spin_polarisation_at_fermi_level_percent": 17, "list_of_orders": [{"order": "parallel spins", "energy_meV_per_magnetic_atom": 0}, {"order": "no moments", "energy_meV_per_magnetic_atom": 4.6}]}, "ground_state": {"method": "r²SCAN", "program": "dft", "energy_above_hull_meV_per_atom": 55}, "notes_on_the_results": {"notes": ["By their coarse meshes of k-points, the list's energies can be several meV off.", "Another structure of this formula, one from Alexandria in space group P4/mmm too but with its atoms arranged differently, lies 36 meV per atom below the crystal.", "The magnetic order is undecided, since the lowest states are too close to rank with confidence. One of them has no moments, and the values are for another. DFT often gives a metal weak moments that the real one lacks, so this one's may not be real.", "No state is clearly lower than this one, of those found from seven collinear starts. The list's distances and energies, per La, are from rougher runs with fewer k-points, on the structure relaxed from parallel spins. With the two compared states relaxed and with the full k-points, the best other state lies 4.0 meV per La higher. One rougher run, whose opposed spins are slight within the atomic spheres, ended 2.8 meV per La above parallel spins, and isn't counted among the other states."]}}